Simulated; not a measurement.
{"formula": "MgV4Sb2(PO4)6", "space_group": "C2", "property": "refractive index and optical absorption", "method": {"name": "r²SCAN+U by independent particles, moved to HSE06's gap, without excitons, local fields, phonons or spin–orbit coupling", "program": "dft", "known_error": "We have no test on magnets, and in our tests on 54 other crystals with direct gaps over 1.2 eV, it missed the refractive index measured below the gap by 3% on average."}, "notes": ["HSE06 can hold up moments and open a false gap in a compound that is really a metal, as many with one d electron or a mixed valence are.", "The onsets share the error of HSE06's gap. In our tests on seven magnetic oxides of Ti or V, HSE06's gap was 0.9 to 2.2 eV wider than the measured one.", "The remaining notes are on the crystal's structure and ground state.", "In our tests on oxides, the gap in r²SCAN with a U missed measured ones by 0.5 eV on average, and was about as often too wide as too narrow.", "r²SCAN+U can choose the wrong magnetic order, or give one to a crystal that really has none."], "caution": "Some of these results are doubtful; see the notes after them.", "structure": {"cell": {"a": 15.161, "b": 8.733, "c": 8.775, "beta": 123.71}, "sites": [["Mg", "2a", 0, -0.0013, 0], ["V", "4c", 0.0987, 0.3992, 0.2993], ["V", "4c", 0.1051, 0.8894, 0.8133], ["Sb", "4c", 0.2282, 0.383, 0.7133], ["P", "2a", 0, 0.684, 0], ["P", "2b", 0, 0.5979, 0.5], ["P", "4c", 0.144, 0.2529, 0.0011], ["P", "4c", 0.1433, 0.0372, 0.4741], ["O", "4c", 0.0442, 0.3094, 0.8262], ["O", "4c", 0.0517, 0.9957, 0.2803], ["O", "4c", 0.0582, 0.5918, 0.1754], ["O", "4c", 0.0607, 0.6828, 0.6765], ["O", "4c", 0.082, 0.4821, 0.5014], ["O", "4c", 0.0826, 0.797, 0.0109], ["O", "4c", 0.1352, 0.986, 0.6272], ["O", "4c", 0.1376, 0.0748, 0.0143], ["O", "4c", 0.1544, 0.3128, 0.1738], ["O", "4c", 0.1581, 0.2185, 0.4902], ["O", "4c", 0.2403, 0.2999, 0.9989], ["O", "4c", 0.2457, 0.9742, 0.489]], "relaxed_in": "r²SCAN+U (U = 1 eV on V)", "starting_structure": "a calculated one from the Materials Project"}, "values": {"refractive_index_at_long_wavelengths": 1.99, "electronic_permittivity": 3.94, "refractive_index_at_589_nm": 2.01, "refractive_index_at_589_nm_by_polarisation": {"along b": 1.84, "at 11° from a": 1.86, "at 44° from c": 2.28}, "birefringence_at_long_wavelengths": 0.298, "birefringence_at_589_nm": 0.442, "abbe_number": null, "onset_of_direct_absorption_at_1_per_μm_eV": 1.34, "onset_above_band_gap_eV": 0.01, "onset_of_direct_absorption_at_10_per_μm_eV": 1.34, "direct_absorption_at_589_nm_per_μm": 2.5, "efficiency_of_an_ideal_solar_cell_0.5_μm_thick_by_direct_absorption_percent": 17.4}, "ground_state": {"method": "r²SCAN+U", "program": "dft", "energy_above_hull_meV_per_atom": 119, "magnetic_order": "antiferromagnetic"}, "notes_on_the_results": {"notes": ["Every transition is moved up by 1.08 eV, which makes the least direct gap 1.34 eV, as in HSE06. That is also its band gap.", "The transition across r²SCAN+U's least direct gap is forbidden or nearly so: its Kane energy 2|p|²/m is under 0.01 eV. No transition at that point up to 3.0 eV higher has a mean Kane energy of 1 eV. But absorption is strong just above that gap, so the transition across the least direct gap doesn't describe the edge.", "Up to 8 eV, the mean ε₂, smoothed by 0.1 eV, has peaks of 1.1 at 2.3 eV, 0.51 at 3.6 eV, 2.3 at 5.2 eV and 3.3 at 7.8 eV.", "Light of 589 nm lies above the direct gap, so the index there is the real part of a complex one, which we haven't tested and which can change fast with the wavelength. The mean index doesn't rise from 656 nm to 486, where it is 1.76 and 1.56, so it has no Abbe number.", "Sunlight (AM1.5G) offers 35.1 mA/cm² above the band gap of 1.34 eV, of which a film 500 nm thick on a mirror, with no reflection at its front, absorbs 18.4. With only the radiative loss of a perfect absorber with that gap, a film's efficiency would be 17.4%. That is as uncertain as the absorption near the edge.", "The shift exceeds the gap that it corrects, so the strength of the absorption near the edge is uncertain. Where that absorption is strong, the index is uncertain too, even at long wavelengths. In a magnet one shift for all transitions is crude, and those within an ion's own shell, which colour many such crystals, are missing. If p, d or f levels of Sb form a band edge, spin–orbit coupling mixes them, which can brighten a weak or forbidden transition, though not one that parity forbids.", "The remaining notes are on the crystal's structure and ground state.", "The ground state's band edges weren't searched for again with spin–orbit coupling, so its gap with that may be too wide."]}, "run_times": {"this_property": ["HSE06 single point with band energies (74 atoms, 4 k-points, bands at 5 k-points, spin-polarised): 2.2 min on 32 vCPUs (AMD EPYC).", "r²SCAN+U single point with independent-particle optics (74 atoms, 48 k-points, 24-point k-mesh for the optics, 516 bands, k·p interpolation between the k-points, spin-polarised): 4.5 min on 16 vCPUs (AMD EPYC).", "r²SCAN+U single point with independent-particle optics (74 atoms, 48 k-points, 1 k-point for the optics, 124 empty bands, spin-polarised): 27 min on 16 vCPUs (Intel Xeon).", "Together these used 9.4 vCPU-hours."]}}